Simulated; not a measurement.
{"formula": "Sr2TiVO6", "space_group": "C2/m", "property": "relaxed structure and formation energy", "method": {"name": "r²SCAN+U (U = 1.4 eV on Ti and 1 eV on V)", "program": "dft", "known_error": "On oxides and halides with a U in our tests, it missed measured formation enthalpies by 0.03 eV per atom and volumes by 1% on average. Its competing phases and elements may have used any of our builds. Put on one zero, their energies agreed within 0.13 meV per atom in nine of ten, but about one magnetic run in fifty ended in another state."}, "notes": ["A learned potential took the relaxation's first steps, and DFT finished it. No distortion of lower symmetry was looked for, except any that an order of spins or orbitals brings, so the crystal may be unstable against one.", "The hull is built from a list of measured and predicted phases of these elements, in the same method. Most of those were relaxed by a learned potential and then loosely by DFT, which in a few left the potential's cell as it was.", "The energies of the metals with a U, and of O₂, F₂ and Cl₂, each have a shift that is fitted to measured formation enthalpies.", "A label such as O1 counts that element's sites, in the structure's order.", "The formation energy is relative to fcc Sr (ferromagnetic in r²SCAN, unlike the real metal; the moments lower that metal by about 8 meV per Sr atom), Ti's fitted energy, V's fitted energy and O₂'s fitted energy.", "Our list of phases has no other structure of this formula, so none was compared.", "Its gap is called direct or indirect in the zone of the magnetic cell, which is twice as large as the crystal's primitive cell and folds its bands.", "In our tests on six oxides and oxyhalides of Ti or V with one d electron, the gap in r²SCAN with a U was 0.1 to 0.7 eV too narrow in three, but about 0.8 too wide in the three whose measured gaps are only 0.1 to 0.2 eV.", "r²SCAN+U can choose the wrong magnetic order, or give one to a crystal that really has none.", "A U can give moments to a compound with one d electron that really has none, as it does the metal SrVO₃, and VO₂, whose ions really pair.", "With a U, an order of the d orbitals can distort a crystal far more than it really does."], "caution": "Some of these results are doubtful; see the notes after them.", "values": {"formation_energy_eV_per_atom": -3.196, "energy_above_hull_meV_per_atom": 9, "band_gap_eV": 0.39, "gap_is_direct": false, "least_direct_gap_eV": 0.55, "density_g_per_cm3": 5.25, "volume_Å3_per_atom": 11.7, "magnetic_order": "antiferromagnetic", "kind_of_order_is_decided_in_this_method": true, "net_moment_μB_per_formula_unit": 0.0, "dimensions_of_bonding": 3, "is_polar": false, "nearest_neighbours_Å": {"V–O": 1.91, "Ti–O": 1.95, "Sr–O": 2.69}, "neighbours": {"Sr": "12 O at 2.69 to 2.77 Å [SrO₁₂ cuboctahedron]", "Ti": "6 O (2 at 1.95 and 4 at 1.96 Å) [TiO₆ octahedron]", "V": "6 O (4 at 1.91 and 2 at 1.96 Å) [VO₆ octahedron]", "O1": "1 Ti at 1.95 Å, 1 V at 1.96 Å (Ti–O–V 178°) and 4 Sr (1 at 2.69, 2 at 2.75 and 1 at 2.76 Å)", "O2": "1 V at 1.91 Å, 1 Ti at 1.96 Å (V–O–Ti 178°) and 4 Sr at 2.73 to 2.77 Å"}, "shortest_distances_of_other_pairs_Å": {"Sr–V": 3.35, "Sr–Ti": 3.35, "Sr–Sr": 3.87, "Ti–V": 3.87}, "lowest_mixture_of_other_formulas": [{"formula": "SrTiO3", "space_group": "I4/mcm", "share_of_atoms": 0.5, "formation_energy_eV_per_atom": -3.459, "structure_is_from": "the Materials Project"}, {"formula": "SrVO3", "space_group": "Cmmm", "share_of_atoms": 0.5, "formation_energy_eV_per_atom": -2.951, "structure_is_by_analogy": true}], "energy_above_that_mixture_meV_per_atom": 9}, "structure": {"cell": {"a": 9.515, "b": 5.499, "c": 5.451, "beta": 124.85}, "sites": [["Sr", "4i", 0.2503, 0, 0.7503], ["Ti", "2a", 0, 0, 0], ["V", "2d", 0, 0.5, 0.5], ["O", "4i", 0.2493, 0, 0.2552], ["O", "8j", 0.0031, 0.2519, 0.749]], "relaxed_in": "r²SCAN+U (U = 1.4 eV on Ti and 1 eV on V)", "before_relaxation": {"source": "a calculated one from the Alexandria database", "space_group": "Fm-3m", "cell": {"a": 7.853}, "sites": [["Sr", "8c", 0.25, 0.25, 0.25], ["Ti", "4a", 0, 0, 0], ["V", "4b", 0.5, 0.5, 0.5], ["O", "24e", 0.2509, 0, 0]]}}, "notes_on_the_results": {"notes": ["The crystal's structure is within 0.1 Å of space group Fm-3m.", "The crystal's relaxation began in space group Fm-3m with 10 atoms in the primitive cell, and didn't keep that symmetry.", "Through its 12 O, Sr shares faces with 6 Sr, 4 Ti and 4 V, and corners with 12 Sr. Through its 6 O, Ti shares faces with 8 Sr, and corners with 6 V. Through its 6 O, V shares faces with 8 Sr, and corners with 6 Ti.", "Occupations of the d shells' natural orbitals, out of 1 for each spin, with U = 1.4 eV on Ti and 1 eV on V: Ti, 0.29, 0.28, 0.20, 0.19, 0.18 in both spins; V, majority 0.96, 0.34, 0.32, 0.24, 0.22 and minority 0.31, 0.29, 0.19 × 2, 0.14.", "The electrons with a U may settle in several states, and this is the lowest that a search found in this cell. The orbitals with a U have less symmetry than the starting structure, and the atoms were free to follow."]}, "run_times": {"relaxation_and_ground_state": ["The learned potential PET-OMat, first guess at the structure, which DFT may not use (10 atoms): 9 s on 4 vCPUs (Intel Xeon).", "r²SCAN+U single point, 2 runs (10 atoms, spin-polarised): 10 s (5×5×5 k-mesh) and 14 s (108 k-points) on 4 vCPUs (AMD EPYC).", "r²SCAN+U search for the lowest filling of the orbitals, 4 runs (spin-polarised, light settings): from 22 s (20 atoms, 15 k-points) to 82 s (10 atoms, 3×3×3 k-mesh) on 4 vCPUs (AMD EPYC), summing to 2.9 min.", "r²SCAN+U single point, 16 runs: from 6 s (10 atoms, 196 k-points, light settings) to 21 s (10 atoms, 108 k-points, spin-polarised) on 4 vCPUs (AMD EPYC), summing to 3.3 min.", "r²SCAN+U single point, 4 runs (spin-polarised, light settings): from 16 s (20 atoms, 108 k-points) to 36 s (40 atoms, 64 k-points) on 16 vCPUs (AMD EPYC), summing to 86 s.", "r²SCAN+U relaxation (10 atoms, 6×6×6 k-mesh, spin-polarised, 5 steps): 21 s on 4 vCPUs (AMD EPYC).", "r²SCAN+U relaxation, 7 runs (spin-polarised): from 9 s (10 atoms, 7×7×7 k-mesh, 2 steps) to 4.5 min (40 atoms, 128 k-points, 14 steps) on 16 vCPUs (AMD EPYC), summing to 8.8 min.", "r²SCAN+U single point with band energies, 2 runs (20 atoms, 256 k-points, spin-polarised): 25 s (bands at 26 k-points) and 53 s (bands at 161 k-points) on 16 vCPUs (AMD EPYC).", "Together these used 3.6 vCPU-hours."]}}